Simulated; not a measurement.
{"formula": "ZnSeO4", "space_group": "Pmn2_1", "property": "orbital make-up of the electronic states", "method": {"name": "r²SCAN, with Löwdin's projections of the states", "program": "our DFT code", "known_error": "In our tests on 61 crystals, our DFT code and VASP agreed within 0.05 eV on a centre and 1 point on a share nine times in ten, but another choice of orbitals often changes a share by 10 to 60% of itself, and typically moves a centre by 0.1 eV, or by 0.3 for an early metal's d and 0.7 for a metal's p."}, "notes": ["Our DFT code projects the states on free atoms' orbitals, made orthogonal by Löwdin's method, and our own script averages over energy, so counts and shares are approximate.", "A shell's centre is the mean energy of the middle 80% of its filled states, over all its element's atoms, and its marks are the means around their 10% and 90% points. Its count includes its share of the bonds, so a formally empty shell has one too.", "What a shell has below the lowest energy that is counted, as in the 2s bands of N, O and F, is left out, so its count can be short.", "In our tests against measurement (in arXiv:1505.05245 and arXiv:2007.11150), r²SCAN put the d states of Zn and Cd 1.6 to 3.2 eV too high.", "Energies are from the valence-band top, and states are counted down to −12 eV, or −17 for Zn 3d. A shell may have gaps between its marks, so its centre is a mean and needn't be a level. Weight in a distant band can pull a mark far out, and the centre too.", "The shares of the highest filled and the lowest empty state are means over any states that are degenerate with them. Those within 0.3 eV can differ, since a flatter band nearby can outweigh that state.", "These states are calculated without spin–orbit coupling, which would split Se 4p.", "The remaining notes are on the crystal's structure and ground state.", "The gap in r²SCAN is typically 20 to 30% too narrow, by our tests."], "caution": "Some of these results are doubtful; see the notes after them.", "structure": {"cell": {"a": 5.964, "b": 4.912, "c": 4.795}, "sites": [["Zn", "2a", 0, 0.0685, 0], ["Se", "2a", 0, 0.6556, 0.4393], ["O", "2a", 0, 0.3417, 0.3346], ["O", "2a", 0, 0.6885, 0.7775], ["O", "4b", 0.2145, 0.8268, 0.2977]], "relaxed_in": "r²SCAN", "starting_structure": "a calculated one from the Open Quantum Materials Database"}, "values": {"filled_shells": {"Zn 3d": {"electrons_per_atom": 10.0, "centre_eV": -3.92, "lower_mark_eV": -5.1, "upper_mark_eV": -2.2}, "Se 4p": {"electrons_per_atom": 1.4, "centre_eV": -5.45, "lower_mark_eV": -6.5, "upper_mark_eV": -2.5}, "O 2p": {"electrons_per_atom": 5.0, "centre_eV": -2.44, "lower_mark_eV": -6.4, "upper_mark_eV": -0.3}}, "shares_within_0.3_eV_of_the_valence_band_top_percent": {"O 2p": 91, "Zn 3d": 8, "the rest": 1}, "shares_within_0.3_eV_of_the_conduction_band_bottom_percent": {"O 2p": 22, "Se 4p": 1, "the rest": 77}, "shares_of_the_highest_filled_state_percent": {"O 2p": 99, "the rest": 1}, "shares_of_the_lowest_empty_state_percent": {"O 2p": 19, "Se 4p": 1, "the rest": 80}}, "ground_state": {"method": "r²SCAN", "program": "our DFT code", "energy_above_hull_meV_per_atom": 39, "magnetic_order": "none"}, "notes_on_the_results": {"notes": ["The rest of the states lies in shells that aren't named, such as most elements' outer s, or in no orbital, as between the atoms. At the conduction-band bottom it is so large that the named shells are a poor description. Most metals' empty p shells aren't projected on, so their neighbours' counts and shares take in part of that weight.", "The remaining notes are on the crystal's structure and ground state.", "The crystal lies 39 meV per atom above another structure of this formula, one from the Materials Project in space group Pnma."]}, "run_times": {"this_property": ["Our DFT code, r²SCAN single point with density of states (12 atoms, 150 k-points, 1,320-point k-mesh for the density of states): 17 s on 16 vCPUs (AMD EPYC)."]}}